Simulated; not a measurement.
{"material": "amorphous SiO₂/largely crystalline HfO₂ with an oxide layer of 75% Lu and 25% Al", "family": "dipole layers between amorphous silica and largely crystalline hafnia", "design": {"dopant": "Al", "codopant": "Lu", "share": 75}, "added_cations_1e14_per_cm2": {"Al": 1.81, "Lu": 5.44}, "method": "Learned potentials made this structure. NEP89 quenched the two films, and PET-MAD relaxed them, and then, with every mass set to 25 u, melted the middle of the stack at 5000 K, held it at 3200 K for 4.5 ps, cooled it to 1400 K in 9 ps and then to 100 K, and relaxed it. r²SCAN at 500 eV (PAW, Γ point, dipole correction) then relaxed it for up to 12 steps, towards 0.12 eV/Å. Atoms tagged 0 stayed where the potentials put them, and those tagged 2 moved as one body. The undoped stacks' and crystalline oxides' values were calculated beforehand in the DFT code, with the same PAW files. A threshold shift is the vacuum step of a blank, which is the same stack with a layer of HfO₂, less this stack's.", "check_against_measurements": "This method missed its check: for six elements, differences between mean shifts were 0.32 V off, where 0.25 was allowed and predicting no change gives 0.44. That supports a large change's direction, and not its size. The other quantities are unchecked. Measured with Al alone, in other stacks: +40 mV for each 10¹⁴/cm² (Suarez-Segovia et al., IEEE Electron Device Letters), and +0.12 V for 0.56 nm of its oxide (Zheng et al., IEEE Transactions on Electron Devices, 2022). No measured shift was compared for Lu.", "limits": "There is no silicon channel, gate metal or fixed charge, and the layer was put at the interface by hand. The potentials have no explicit long-range electrostatics. PET-MAD's energies favour large dipoles more than r²SCAN's do, so it probably exaggerates differences between layers. The slab's free faces can set its gap. The melt's height is fixed by an assumed volume for each oxide, which the added thickness mostly repeats.", "note": "This is one small glass. Its step scatters from glass to glass by 0.6 to 1.2 V, depending on the layer, so only the mean of many is a prediction. A state's shares are as the DFT code divides it among the atoms, and another division would give other shares.", "zero_of_the_shifts": "The blank only adds HfO₂ to HfO₂, which should shift nothing, yet its vacuum step lies 0.26 ± 0.05 V from that of the stack with no layer, for an unknown cause. So the zero of these shifts is unsure by about that much, and those from the blank were mostly more negative than the measured ones. This layer's mean shift is negative from the blank and positive from the stack with no layer, so the calculation doesn't show which way it moves a threshold.", "threshold_shift_of_all_cells_V": {"mean": -0.116, "standard_error": 0.075, "cells": 128, "mean_from_the_stack_with_no_layer": 0.149}, "r2SCAN": {"vacuum_step_hafnia_less_silica_eV": -0.97, "slab_gap_eV": 4.282, "highest_filled_state_shares": {"O": 0.96, "Si": 0.0, "Hf": 0.04, "Lu": 0.0, "Al": 0.0}, "lowest_empty_state_shares": {"O": 0.47, "Si": 0.01, "Hf": 0.43, "Lu": 0.04, "Al": 0.04}, "threshold_shift_V": -0.732, "largest_force_left_eV_per_angstrom": 0.056, "dopants": {"Al": {"effective_coordination_number": 4.39, "oxygen_bond_angstrom": 1.828, "share_of_its_oxygens_on_Si": 0.12, "share_of_its_oxygens_on_Hf": 0.75}, "Lu": {"effective_coordination_number": 5.35, "oxygen_bond_angstrom": 2.217, "share_of_its_oxygens_on_Si": 0.31, "share_of_its_oxygens_on_Hf": 0.62}}, "Si_O_Si_bridges": 44, "oxygens_on_one_Si": 8, "O_O_bonds": 0}, "structure_from_the_learned_potentials": {"cell_angstrom": [10.5, 10.5, 29.0], "elements": "O O O O O Si Si Si Si O Si Si O O O O O O O O Si Si O O Si Si O O O O Si O O Si Si O O Si O O Si Si Si Si O Si O O O O O O Si Si O O O Si O O O O O Si O O O O O Si O O Hf O Hf Hf Hf Hf O O O O O O O O O O O Hf O O O O O O O O O O O O O O Hf Hf Hf O O O O O Hf Hf Hf O O O O O Hf Hf Hf Hf Hf Hf O Hf O Hf Hf O O O O O Hf Hf O O Hf O O O Lu Lu Lu O O Lu O Lu Lu O O O Al O O O Al O O O", "tags": "01101001111001001110010101100011110000111111101110000111000000000011100122111121112121122122212112121221121221212121121212212222112211112122211211111111111111111111", "positions_angstrom": [[1.5, 6.109, 8.744], [2.291, 3.631, 11.646], [8.752, 0.994, 12.664], [9.453, 1.032, 5.417], [5.192, 7.75, 11.809], [4.208, 8.184, 6.422], [9.647, 2.476, 6.212], [9.891, 6.34, 11.974], [1.145, 8.672, 11.444], [4.636, 10.258, 11.32], [6.803, 4.449, 9.57], [3.072, 6.487, 8.611], [7.533, 4.379, 8.114], [1.208, 3.389, 14.107], [8.498, 3.562, 5.799], [2.8, 2.696, 7.736], [2.286, 1.453, 10.038], [0.06, 4.915, 12.305], [2.001, 0.994, 17.976], [9.347, 2.106, 7.775], [7.524, 4.675, 6.527], [1.452, 4.334, 12.83], [7.769, 8.031, 7.856], [0.408, 1.949, 11.653], [6.704, 9.218, 7.886], [0.25, 7.064, 9.123], [3.687, 6.585, 10.103], [3.265, 4.152, 5.652], [8.193, 6.123, 6.143], [9.105, 8.671, 5.616], [2.035, 2.014, 11.53], [2.891, 1.34, 12.685], [9.291, 0.578, 9.944], [6.43, 2.601, 10.998], [9.963, 10.041, 5.929], [0.976, 9.902, 5.409], [5.645, 8.907, 6.701], [2.952, 1.328, 8.601], [6.615, 1.115, 10.354], [2.645, 8.722, 12.138], [5.047, 6.371, 10.954], [4.279, 9.024, 12.274], [9.836, 0.757, 11.482], [4.139, 5.17, 13.522], [9.736, 6.501, 10.319], [2.338, 2.895, 6.18], [2.485, 5.538, 13.343], [4.322, 3.849, 14.419], [6.32, 5.956, 10.022], [3.351, 7.867, 7.775], [0.69, 3.065, 6.048], [9.98, 10.101, 7.551], [4.397, 5.188, 6.29], [5.43, 0.105, 9.959], [5.958, 9.208, 9.328], [4.517, 6.438, 14.476], [5.934, 4.643, 6.087], [2.359, 10.478, 6.024], [3.961, 5.355, 7.858], [3.424, 9.337, 5.602], [2.252, 0.192, 7.656], [2.692, 1.472, 5.43], [4.458, 0.77, 8.865], [8.807, 7.499, 6.749], [10.143, 7.243, 7.612], [4.354, 6.725, 5.675], [0.984, 8.352, 9.861], [7.712, 3.641, 10.704], [5.525, 3.439, 9.842], [9.003, 0.622, 8.332], [7.481, 0.161, 7.903], [0.609, 7.41, 12.33], [3.87, 4.981, 23.162], [5.02, 3.23, 23.587], [1.757, 7.016, 18.076], [8.646, 1.432, 14.633], [1.444, 2.099, 15.534], [10.221, 9.304, 16.07], [10.27, 3.24, 23.591], [0.896, 6.619, 19.933], [6.22, 3.363, 20.066], [3.724, 2.908, 19.516], [2.578, 3.238, 23.538], [5.88, 6.516, 19.8], [5.341, 4.982, 21.773], [7.217, 1.553, 18.42], [0.001, 7.629, 14.976], [5.34, 8.483, 21.77], [10.267, 10.239, 23.586], [6.688, 0.181, 17.009], [7.825, 10.237, 23.536], [7.867, 8.487, 21.579], [5.341, 1.485, 21.768], [0.582, 3.306, 19.86], [2.575, 10.235, 23.533], [5.776, 10.203, 19.966], [4.839, 1.013, 17.678], [2.619, 1.49, 21.578], [2.568, 3.487, 16.655], [2.618, 8.489, 21.574], [10.405, 8.431, 17.897], [5.017, 10.234, 23.583], [5.015, 6.732, 23.586], [8.673, 6.63, 19.308], [8.964, 8.672, 19.382], [1.206, 10.24, 22.06], [3.234, 10.248, 17.015], [7.868, 4.986, 21.581], [10.266, 6.736, 23.587], [0.364, 5.281, 17.743], [7.824, 6.74, 23.536], [5.683, 6.863, 16.95], [6.459, 3.234, 22.061], [9.205, 1.7, 18.441], [1.209, 3.24, 22.062], [6.703, 0.979, 15.159], [0.036, 0.603, 14.987], [7.87, 1.489, 21.58], [8.622, 5.691, 16.096], [7.827, 3.237, 23.538], [5.405, 1.619, 19.497], [3.868, 8.483, 23.159], [9.118, 8.486, 23.164], [10.014, 5.133, 19.592], [6.455, 6.733, 22.062], [9.121, 4.986, 23.165], [2.574, 6.738, 23.529], [3.873, 1.483, 23.162], [2.397, 6.542, 16.225], [2.016, 2.914, 18.462], [6.456, 10.235, 22.061], [0.09, 8.489, 21.774], [8.728, 3.94, 18.321], [0.155, 2.619, 17.19], [7.408, 8.996, 18.249], [5.157, 9.356, 16.621], [9.122, 1.489, 23.165], [4.69, 4.782, 19.664], [0.091, 1.492, 21.774], [2.619, 4.984, 21.576], [1.204, 6.738, 22.058], [9.595, 0.101, 19.504], [3.127, 8.573, 18.339], [0.09, 4.988, 21.772], [5.868, 8.015, 15.151], [4.054, 5.148, 16.458], [7.221, 5.728, 17.885], [4.58, 9.325, 13.823], [5.508, 4.428, 17.876], [4.615, 1.639, 13.868], [4.85, 5.221, 12.086], [5.264, 8.326, 18.83], [2.072, 7.563, 14.458], [8.715, 6.581, 13.047], [5.928, 2.45, 12.484], [8.82, 0.435, 16.765], [8.892, 6.9, 14.805], [8.035, 8.405, 15.303], [0.23, 9.918, 11.825], [9.046, 3.155, 15.342], [9.618, 4.251, 16.707], [3.165, 5.586, 18.582], [3.119, 1.041, 15.421], [1.765, 9.218, 15.939]]}, "structure_after_r2SCAN": {"cell_angstrom": [10.5, 10.5, 29.0], "elements": "O O O O O Si Si Si Si O Si Si O O O O O O O O Si Si O O Si Si O O O O Si O O Si Si O O Si O O Si Si Si Si O Si O O O O O O Si Si O O O Si O O O O O Si O O O O O Si O O Hf O Hf Hf Hf Hf O O O O O O O O O O O Hf O O O O O O O O O O O O O O Hf Hf Hf O O O O O Hf Hf Hf O O O O O Hf Hf Hf Hf Hf Hf O Hf O Hf Hf O O O O O Hf Hf O O Hf O O O Lu Lu Lu O O Lu O Lu Lu O O O Al O O O Al O O O", "tags": "01101001111001001110010101100011110000111111101110000111000000000011100122111121112121122122212112121221121221212121121212212222112211112122211211111111111111111111", "positions_angstrom": [[1.5, 6.109, 8.744], [2.142, 3.672, 11.441], [8.591, 0.964, 12.525], [9.453, 1.032, 5.417], [5.169, 7.774, 11.796], [4.208, 8.184, 6.422], [9.647, 2.476, 6.212], [9.749, 6.388, 11.835], [1.06, 8.705, 11.34], [4.621, 10.278, 11.312], [6.8, 4.466, 9.564], [3.072, 6.487, 8.611], [7.533, 4.379, 8.114], [1.046, 3.455, 13.904], [8.498, 3.562, 5.799], [2.8, 2.696, 7.736], [2.179, 1.405, 9.977], [-0.089, 4.962, 12.146], [1.74, 1.017, 17.728], [9.347, 2.106, 7.775], [7.524, 4.675, 6.527], [1.314, 4.385, 12.63], [7.769, 8.031, 7.856], [0.297, 1.971, 11.588], [6.704, 9.218, 7.886], [0.241, 7.067, 9.086], [3.688, 6.63, 10.087], [3.265, 4.152, 5.652], [8.193, 6.123, 6.143], [9.105, 8.671, 5.616], [1.916, 2.05, 11.424], [2.809, 1.409, 12.555], [9.251, 0.541, 9.917], [6.427, 2.625, 10.99], [9.963, 10.041, 5.929], [0.976, 9.902, 5.409], [5.645, 8.907, 6.701], [2.952, 1.328, 8.601], [6.606, 1.135, 10.351], [2.574, 8.703, 11.968], [5.053, 6.405, 10.914], [4.183, 9.022, 12.198], [9.758, 0.754, 11.444], [3.983, 5.196, 13.35], [9.645, 6.54, 10.194], [2.338, 2.895, 6.18], [2.36, 5.589, 13.095], [4.099, 3.873, 14.256], [6.324, 5.987, 9.984], [3.351, 7.867, 7.775], [0.69, 3.065, 6.048], [9.98, 10.101, 7.551], [4.397, 5.188, 6.29], [5.434, 0.115, 9.958], [5.96, 9.215, 9.33], [4.34, 6.444, 14.318], [5.934, 4.643, 6.087], [2.359, 10.478, 6.024], [3.961, 5.355, 7.858], [3.424, 9.337, 5.602], [2.252, 0.192, 7.656], [2.692, 1.472, 5.43], [4.458, 0.77, 8.865], [8.807, 7.499, 6.749], [10.143, 7.243, 7.612], [4.354, 6.725, 5.675], [0.92, 8.401, 9.766], [7.706, 3.668, 10.699], [5.524, 3.456, 9.827], [9.003, 0.622, 8.332], [7.481, 0.161, 7.903], [0.486, 7.444, 12.207], [3.436, 4.997, 22.85], [4.586, 3.246, 23.275], [1.437, 7.065, 17.793], [8.362, 1.468, 14.453], [1.186, 2.116, 15.294], [9.932, 9.331, 15.816], [9.836, 3.255, 23.279], [0.521, 6.662, 19.628], [5.873, 3.41, 19.766], [3.375, 2.939, 19.264], [2.144, 3.253, 23.226], [5.554, 6.51, 19.532], [4.906, 4.997, 21.461], [6.96, 1.57, 18.23], [-0.229, 7.635, 14.766], [4.905, 8.498, 21.459], [9.832, 10.254, 23.274], [6.436, 0.192, 16.845], [7.391, 10.253, 23.224], [7.433, 8.502, 21.267], [4.907, 1.5, 21.456], [0.154, 3.258, 19.558], [2.141, 10.25, 23.222], [5.389, 10.238, 19.628], [4.569, 1.106, 17.358], [2.185, 1.505, 21.266], [2.283, 3.501, 16.436], [2.183, 8.504, 21.262], [10.117, 8.437, 17.629], [4.583, 10.249, 23.271], [4.581, 6.747, 23.274], [8.339, 6.628, 19.038], [8.704, 8.659, 19.144], [0.771, 10.255, 21.748], [2.973, 10.276, 16.769], [7.434, 5.001, 21.269], [9.832, 6.751, 23.275], [0.067, 5.276, 17.454], [7.389, 6.756, 23.225], [5.399, 6.891, 16.756], [6.025, 3.249, 21.749], [8.948, 1.72, 18.238], [0.775, 3.256, 21.751], [6.427, 0.971, 14.976], [-0.234, 0.648, 14.771], [7.436, 1.504, 21.268], [8.316, 5.724, 15.85], [7.393, 3.253, 23.226], [5.076, 1.674, 19.185], [3.434, 8.498, 22.847], [8.684, 8.502, 22.852], [9.682, 5.148, 19.285], [6.021, 6.749, 21.75], [8.687, 5.001, 22.853], [2.14, 6.754, 23.218], [3.439, 1.499, 22.85], [2.105, 6.563, 15.963], [1.679, 2.931, 18.214], [6.022, 10.25, 21.749], [-0.344, 8.504, 21.462], [8.413, 3.958, 18.02], [-0.135, 2.614, 16.932], [7.146, 9.015, 18.031], [4.899, 9.375, 16.456], [8.688, 1.504, 22.854], [4.327, 4.808, 19.381], [-0.343, 1.508, 21.463], [2.185, 4.999, 21.264], [0.77, 6.753, 21.746], [9.356, 0.086, 19.253], [2.823, 8.58, 18.059], [-0.345, 5.003, 21.46], [5.662, 8.026, 15.0], [3.736, 5.164, 16.217], [6.895, 5.691, 17.656], [4.328, 9.297, 13.768], [5.161, 4.421, 17.606], [4.488, 1.7, 13.8], [4.826, 5.215, 11.991], [4.953, 8.324, 18.569], [1.845, 7.647, 14.241], [8.526, 6.632, 12.838], [5.929, 2.486, 12.48], [8.547, 0.479, 16.535], [8.665, 6.934, 14.593], [7.841, 8.46, 15.094], [0.184, 9.947, 11.799], [8.801, 3.21, 15.056], [9.324, 4.275, 16.432], [2.824, 5.638, 18.329], [2.854, 1.06, 15.196], [1.488, 9.266, 15.698]]}, "run_times": ["melt and quench of 2 cells with the learned potential PET-MAD, 64 runs (164 atoms): 2,341 to 5,345 s each on 4 vCPUs (AMD EPYC, Intel Xeon).", "r²SCAN relaxation, 128 runs (164 atoms): 129 to 1,800 s each on 16 vCPUs (AMD EPYC, Intel Xeon).", "HSE06 single point, 4 runs (164 atoms): 453 to 1,175 s each on 16 vCPUs (AMD EPYC, Intel Xeon)."]}